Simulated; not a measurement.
{"series": "Ions by the loss of I from SiH₃₋ₙIₙ, in the gas", "what_changes": "the number of H ligands that I replaces, n", "about": "These values are gathered from the members' own records, and the series may have further members that aren't given here. A pair of members is compared in the methods that have both. The methods disagree on it if two put it in opposite orders, each by more than any stated margin, and it's otherwise too close to tell if one is within that margin. Signs are counted likewise. A percentage is null where the mean size is within the margin. Agreement between methods doesn't show that they're right.", "quantities": [{"quantity": "the threshold at 0 K of dissociative attachment, with the electron on what is lost, in eV", "methods_and_checks": ["A threshold is the least energy that an electron has to bring for the parts at rest, with no barrier or resonance calculated, and a negative one means that the step gives out energy. Single points in PySCF, in a triple-zeta basis with diffuse functions (quadruple zeta for CCSD(T)), on ωB97X-D3(BJ) structures, with a shared spin–orbit shift and, unless the value is vertical, zero-point energy. A member may never have been made. Each ion has the lowest form that any start reached. Other isomers weren't searched for, and may lie lower. Thresholds of attachment aren't checked against measurements."], "members": [{"member": "e⁻ + SiH2I → SiH2 + I⁻", "ωB97M-V": -0.83, "PBE0-D3(BJ)": -0.43, "r²SCAN-D4": -0.36, "B2GP-PLYP-D3(BJ)": -0.57, "CCSD(T)": -0.75}, {"member": "e⁻ + SiHI2 → SiHI + I⁻", "ωB97M-V": -1.2, "PBE0-D3(BJ)": -0.83, "r²SCAN-D4": -0.79, "B2GP-PLYP-D3(BJ)": -0.94, "CCSD(T)": -1.13}, {"member": "e⁻ + SiI3 → SiI2 + I⁻", "ωB97M-V": -1.54, "PBE0-D3(BJ)": -1.2, "r²SCAN-D4": -1.2, "B2GP-PLYP-D3(BJ)": -1.29, "CCSD(T)": -1.48}], "agreement": {"margin": 0.05, "all methods": {"on_each_member's_sign": {"agree": 3, "disagree": 0}, "on_each_pair's_order": {"agree": 3, "disagree": 0}}, "PBE0-D3(BJ) against ωB97M-V": {"on_each_member's_sign": {"agree": 3, "disagree": 0}, "on_each_pair's_order": {"agree": 3, "disagree": 0}, "mean_difference": 0.37, "mean_absolute_difference_as_percent_of_the_mean_size": 31.1, "mean_absolute_difference_in_changes_between_members_as_percent_of_their_mean_size": 8.5}, "r²SCAN-D4 against ωB97M-V": {"on_each_member's_sign": {"agree": 3, "disagree": 0}, "on_each_pair's_order": {"agree": 3, "disagree": 0}, "mean_difference": 0.407, "mean_absolute_difference_as_percent_of_the_mean_size": 34.2, "mean_absolute_difference_in_changes_between_members_as_percent_of_their_mean_size": 18.3}, "B2GP-PLYP-D3(BJ) against ωB97M-V": {"on_each_member's_sign": {"agree": 3, "disagree": 0}, "on_each_pair's_order": {"agree": 3, "disagree": 0}, "mean_difference": 0.257, "mean_absolute_difference_as_percent_of_the_mean_size": 21.6, "mean_absolute_difference_in_changes_between_members_as_percent_of_their_mean_size": 1.4}, "CCSD(T) against ωB97M-V": {"on_each_member's_sign": {"agree": 3, "disagree": 0}, "on_each_pair's_order": {"agree": 3, "disagree": 0}, "mean_difference": 0.07, "mean_absolute_difference_as_percent_of_the_mean_size": 5.9, "mean_absolute_difference_in_changes_between_members_as_percent_of_their_mean_size": 2.8}}}, {"quantity": "the threshold at 0 K of dissociative ionisation, in eV", "methods_and_checks": ["A threshold is the least energy that an electron has to bring for the parts at rest, with no barrier or resonance calculated, and a negative one means that the step gives out energy. Single points in PySCF, in a triple-zeta basis with diffuse functions (quadruple zeta for CCSD(T)), on ωB97X-D3(BJ) structures, with a shared spin–orbit shift and, unless the value is vertical, zero-point energy. A member may never have been made. Each ion has the lowest form that any start reached. Other isomers weren't searched for, and may lie lower. The check that follows covers only the members that are marked as within it. On 16 measured thresholds of dissociative ionisation (of halomethanes, three hydrides and three carbonyls), ωB97M-V is off by a mean of 0.25 eV (2.1%), which passes the limit of 3% that was set beforehand, as do its trends."], "members": [{"member": "e⁻ + SiH2I → SiH2⁺ + I + 2 e⁻", "ωB97M-V": 11.14, "PBE0-D3(BJ)": 11.47, "r²SCAN-D4": 11.52, "B2GP-PLYP-D3(BJ)": 11.24, "CCSD(T)": 11.29}, {"member": "e⁻ + SiHI2 → SiHI⁺ + I + 2 e⁻", "ωB97M-V": 10.53, "PBE0-D3(BJ)": 10.78, "r²SCAN-D4": 10.76, "B2GP-PLYP-D3(BJ)": 10.61, "CCSD(T)": 10.58}, {"member": "e⁻ + SiI3 → SiI2⁺ + I + 2 e⁻", "ωB97M-V": 10.14, "PBE0-D3(BJ)": 10.34, "r²SCAN-D4": 10.27, "B2GP-PLYP-D3(BJ)": 10.21, "CCSD(T)": 10.14}], "agreement": {"margin": 0.05, "all methods": {"on_each_member's_sign": {"agree": 3, "disagree": 0}, "on_each_pair's_order": {"agree": 3, "disagree": 0}}, "PBE0-D3(BJ) against ωB97M-V": {"on_each_member's_sign": {"agree": 3, "disagree": 0}, "on_each_pair's_order": {"agree": 3, "disagree": 0}, "mean_difference": 0.26, "mean_absolute_difference_as_percent_of_the_mean_size": 2.5, "mean_absolute_difference_in_changes_between_members_as_percent_of_their_mean_size": 13.0}, "r²SCAN-D4 against ωB97M-V": {"on_each_member's_sign": {"agree": 3, "disagree": 0}, "on_each_pair's_order": {"agree": 3, "disagree": 0}, "mean_difference": 0.247, "mean_absolute_difference_as_percent_of_the_mean_size": 2.3, "mean_absolute_difference_in_changes_between_members_as_percent_of_their_mean_size": 25.0}, "B2GP-PLYP-D3(BJ) against ωB97M-V": {"on_each_member's_sign": {"agree": 3, "disagree": 0}, "on_each_pair's_order": {"agree": 3, "disagree": 0}, "mean_difference": 0.0833, "mean_absolute_difference_as_percent_of_the_mean_size": 0.8, "mean_absolute_difference_in_changes_between_members_as_percent_of_their_mean_size": 3.0}, "CCSD(T) against ωB97M-V": {"on_each_member's_sign": {"agree": 3, "disagree": 0}, "on_each_pair's_order": {"agree": 3, "disagree": 0}, "mean_difference": 0.0667, "mean_absolute_difference_as_percent_of_the_mean_size": 0.6, "mean_absolute_difference_in_changes_between_members_as_percent_of_their_mean_size": 15.0}}}, {"quantity": "the threshold at 0 K of dissociative attachment, with the electron on what remains, in eV", "methods_and_checks": ["A threshold is the least energy that an electron has to bring for the parts at rest, with no barrier or resonance calculated, and a negative one means that the step gives out energy. Single points in PySCF, in a triple-zeta basis with diffuse functions (quadruple zeta for CCSD(T)), on ωB97X-D3(BJ) structures, with a shared spin–orbit shift and, unless the value is vertical, zero-point energy. A member may never have been made. Each ion has the lowest form that any start reached. Other isomers weren't searched for, and may lie lower. Thresholds of attachment aren't checked against measurements."], "members": [{"member": "e⁻ + SiH2I → SiH2⁻ + I", "ωB97M-V": 1.12, "PBE0-D3(BJ)": 1.29, "r²SCAN-D4": 1.27, "B2GP-PLYP-D3(BJ)": 1.31, "CCSD(T)": 1.12}, {"member": "e⁻ + SiHI2 → SiHI⁻ + I", "ωB97M-V": 0.32, "PBE0-D3(BJ)": 0.54, "r²SCAN-D4": 0.54, "B2GP-PLYP-D3(BJ)": 0.53, "CCSD(T)": 0.33}, {"member": "e⁻ + SiI3 → SiI2⁻ + I", "ωB97M-V": -0.33, "PBE0-D3(BJ)": -0.09, "r²SCAN-D4": -0.1, "B2GP-PLYP-D3(BJ)": -0.11, "CCSD(T)": -0.32}], "agreement": {"margin": 0.05, "all methods": {"on_each_member's_sign": {"agree": 3, "disagree": 0}, "on_each_pair's_order": {"agree": 3, "disagree": 0}}, "PBE0-D3(BJ) against ωB97M-V": {"on_each_member's_sign": {"agree": 3, "disagree": 0}, "on_each_pair's_order": {"agree": 3, "disagree": 0}, "mean_difference": 0.21, "mean_absolute_difference_as_percent_of_the_mean_size": 35.6, "mean_absolute_difference_in_changes_between_members_as_percent_of_their_mean_size": 4.8}, "r²SCAN-D4 against ωB97M-V": {"on_each_member's_sign": {"agree": 3, "disagree": 0}, "on_each_pair's_order": {"agree": 3, "disagree": 0}, "mean_difference": 0.2, "mean_absolute_difference_as_percent_of_the_mean_size": 33.9, "mean_absolute_difference_in_changes_between_members_as_percent_of_their_mean_size": 5.5}, "B2GP-PLYP-D3(BJ) against ωB97M-V": {"on_each_member's_sign": {"agree": 3, "disagree": 0}, "on_each_pair's_order": {"agree": 3, "disagree": 0}, "mean_difference": 0.207, "mean_absolute_difference_as_percent_of_the_mean_size": 35.0, "mean_absolute_difference_in_changes_between_members_as_percent_of_their_mean_size": 2.1}, "CCSD(T) against ωB97M-V": {"on_each_member's_sign": {"agree": 3, "disagree": 0}, "on_each_pair's_order": {"agree": 3, "disagree": 0}, "mean_difference": 0.00667, "mean_absolute_difference_as_percent_of_the_mean_size": 1.1, "mean_absolute_difference_in_changes_between_members_as_percent_of_their_mean_size": 0.7}}}]}